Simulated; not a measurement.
{"formula": "Pd4BiAs2", "space_group": "P4_2/mnm", "property": "optical response and colour of a metal", "method": {"name": "r²SCAN", "program": "dft", "known_error": "In our tests on 21 metals, its reflectance near 633 nm missed the measured one by 4 percentage points in the median, but by 19 to 28 in copper, TiN and AuAl₂, and in an earlier test by 38 in VN."}, "notes": ["The spectrum is that of independent particles, without local fields or spin–orbit coupling. The free electrons' damping isn't calculated, but taken as 0.1 eV. The transitions between bands are smeared by 0.1 eV, and their lifetimes, which would smooth peaks and dips, are left out.", "A reflectance is a flat surface's at normal incidence, and the colour is that of its mirror reflection in daylight. They and ε are means over polarisations. The film is free-standing and has that mean ε, and the sunlight is AM1.5G. The sphere is far smaller than the wavelength, and a value for a range is a mean over photon energy.", "The lowest plasmon is taken as the first energy at which ε₁ rises through zero with an ε₂ under 2, or under 5 if that zero is sharp. The strongest peak of energy loss can lie far higher. Over 8 eV ε₁ often grazes zero, so the plasmon can be many eV wide, and another zero could have counted. Its energy hasn't been tested against measurement."], "values": {"unscreened_plasma_energy_of_free_electrons_eV": 3.26, "least_unscreened_plasma_energy_over_polarisations_eV": 3.09, "polarisation_of_plasmon_and_onset": "along c", "lowest_plasmon_eV": 17.01, "interband_onset_eV": null, "reflectance_percent": {"450 nm": 50, "550 nm": 58, "633 nm": 61, "650 nm": 62}, "permittivity_at_633_nm": {"ε1": -6.3, "ε2": 23}, "interband_ε2": {"0.5 eV": 79, "0.75 eV": 57, "1 eV": 45, "1.25 eV": 47, "1.5 eV": 35, "2 eV": 22, "3 eV": 12, "5 eV": 9.1}, "plasmonic_quality_−ε1/ε2_at_633_nm": 0.28, "colour_CIELAB": {"L*": 81, "a*": 1, "b*": 7, "C*": 7}, "sunlight_absorbed_by_an_opaque_piece_percent": 38, "daylight_through_a_10_nm_film_percent": 24, "width_of_hyperbolic_range_eV": 0.0, "absorption_of_a_small_sphere_in_water_um2_per_um3": {"400 to 700 nm": 17, "700 to 1350 nm": 3.8}, "mean_interband_ε2_from_800_to_2500_nm": 51}, "structure": {"cell": {"a": 8.486, "c": 3.465}, "sites": [["Pd", "8i", 0.1969, 0.5514, 0], ["Bi", "2a", 0, 0, 0], ["As", "4f", 0.2644, 0.2644, 0]], "relaxed_in": "r²SCAN", "starting_structure": "a calculated one from the Alexandria database"}, "ground_state": {"method": "r²SCAN", "program": "dft", "energy_above_hull_meV_per_atom": 101, "magnetic_order": "none"}, "notes_on_the_results": {"notes": ["The free electrons' plasma energy is 3.26 eV (3.1 across c and 3.6 along c). The plasmon is given for light polarised along c, where the crystal conducts best. That polarisation's ε₁ first rises through zero at 0.89 eV, but with an ε₂ of 42 that is too damped to count as a plasmon. The lowest zero that is sharp, or has little loss, is the plasmon at 17.01 eV.", "For light polarised along c, the ε₂ of the transitions between bands is already over 1 at 0.3 eV, the lowest energy that is looked at, so no onset is given. A clear window, in which it stays under 1 just above the plasmon, is looked for only where the plasmon lies under 5 eV.", "At 633 nm, depending on the polarisation, it reflects 61% across c and 63% along c, a contrast of 2 points.", "The absorption of a small sphere of it in water has no strong, clear peak between 0.5 and 5 eV, but rises to 53 μm² per μm³ by 5 eV. The sphere's plasmon needs ε₁ near −3.5 and a small ε₂.", "From 0.32 eV to 0.73 eV, ε₁ is negative for one polarisation and positive for another, and that is the widest of several such stretches. But to count as hyperbolic it has to be larger in size than ε₂ in both, and no such range is 0.05 eV wide. Within that stretch it comes nearest at 0.44 eV, where ε is 15 + 96i across c and −36 + 94i along c."]}, "run_times": {"this_property": ["r²SCAN single point with independent-particle optics (14 atoms, 252 k-points, 63-point k-mesh for the optics, 232 bands, k·p interpolation between the k-points): 4.0 min on 4 vCPUs (Intel Xeon)."]}}